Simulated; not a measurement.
{"what": "Decomposition of Ru(cymene)(tmm) in the gas", "formula": "RuC14H20", "abbreviations": {"tmm": "trimethylenemethane, C4H6", "cymene": "p-cymene, C10H14"}, "about": "The first step by which one uncharged molecule falls into two, in the gas, which competes with atomic layer deposition. Routes of several steps, chains of radicals, reactions between molecules and those on surfaces weren't searched, and any of them can be far faster. The molecule is a precursor, a co-reactant or a possible by-product of a cycle that deposits a conductor, and may never have been made. Formulas show which atoms are joined, and no multiple bonds.", "method": {"program": "The DFT code, in Gaussian basis sets, with all electrons and scalar relativity (X2C), but for the values that are marked as in plane waves.", "search": "The learned potential OrbMol-v2 searched each species' shapes, conformers and spins. It also ranked the breaking of every bond outside a ring, and the usual eliminations, in which an atom or group moves through a ring of up to six to another that then leaves. It sought the saddles of up to six with low products. DFT followed the loss of each ligand from a metal, and what the potential found likeliest of the rest. Retro-ene steps, those that break two bonds of a ring, and most within one alkyl group weren't searched.", "structures": "The lowest few forms of each low spin, and the saddles, were relaxed in PBE0-D3(BJ), which also gave the harmonic vibrations. That used x2c-TZVPPall on C and H, and the energies' basis on other atoms.", "energies": "Single points on those structures, each with a search for lower electronic states, in x2c-TZVPPall (quadruple zeta from K on) with added diffuse functions, and with no counterpoise correction. Open shells are unrestricted, and so is a singlet where that lowers it. Each species has the spin that is lowest in ωB97M-V, which is the main method, and a saddle has the molecule's. ωB97M(2) is a double hybrid, which can fail badly for a partly filled d shell.", "CCSD(T)": "On restricted Hartree–Fock orbitals, in x2c-TZVPPall, plus MP2's change on going to x2c-QZVPPall with added diffuse functions. Hf to Hg instead have cc-pwCVTZ-PP and cc-pwCVQZ-PP, with core potentials. The valence is correlated, with any shells just under it. It isn't extrapolated to a complete basis.", "plane_waves": "Four functionals that are used on metals' surfaces are shown for comparison, and enter no rate. They are PAW single points on the same structures and spins, with 10 Å or more between periodic images, and cutoffs centred on 510 or 570 eV. RPBE has no dispersion, and optB88-vdW is close kin to rev-vdW-DF2, so their agreement shows little.", "thermal_terms": "An ideal gas of rigid rotors with unscaled harmonic vibrations, in one conformer. The entropy of modes under about 100 cm⁻¹ is damped by Grimme's formula. All the methods share these terms, and the spin–orbit shift.", "charges_and_bond_orders": "Intrinsic charges come from the DFT code's own form of intrinsic atomic orbitals, and bond orders are Wiberg–Mayer indices in similar orbitals.", "rates": "A channel with a saddle has transition-state theory's rate, with no tunnelling. One without is a rough ceiling, as no path was calculated: the equilibrium constant, times the rate at which its products would rejoin at every collision of hard spheres 5 Å across. That ceiling and kT/h cap every channel. A barrier to rejoining, a change of spin or the need to line up can make the real rate lower by powers of ten. Each is then slowed to 100 Pa of N2 by Lindemann and Hinshelwood's formula, with strong collisions and harmonic states. They're forward rates alone, and an error of 10 kJ/mol changes one 8-fold at 300 °C. The shared entropies' error can be tenfold too, and isn't in the spread."}, "check_against_measurements": "On 25 measured binding enthalpies of neutral ligands (mostly CO on transition metals, and amines and ethers on group 13), ωB97M-V is off by a mean of 13 kJ/mol (12%), and misses the marks that were set beforehand. On 30 measured transition metals' bond enthalpies (nearly all to F, Cl or methyl, and none of them to Zr or Hf), ωB97M-V is off by a mean of 18 kJ/mol (4.8%), and passes the marks that were set beforehand. Those had too few cases like this molecule's fastest channel to check it. Against 5 measured rates of silanes' and aluminium alkyls' eliminations at high pressure, the rates were off by a mean factor of 18.1 in ωB97M-V, 19.8 in PBE0-D3(BJ) and 86.0 in r²SCAN-D4. As free-energy barriers, in ωB97M-V, 8 differences between them of over 0.2 eV (0.68 on average) were 29% off, and 100% had the right sign. So ωB97M-V missed our pass mark (tenfold, with differences under 50% off and 85% right in sign). No transition metal's rate was checked, nor the slowing at low pressure.", "searched": {"starts_of_the_molecule": 42, "channels_ranked_by_the_learned_potential": 11, "saddles_sought": 0, "saddles_that_it_found": 0}, "doubts": ["Some of these results are doubtful; see the notes after them."], "channels": [{"reaction": "Ru(cymene)(tmm) → Ru(tmm) + cymene", "how": "a ligand leaves the metal", "products_less_the_molecule": {"enthalpy_at_298_K_kJ_per_mol": {"ωB97M-V": 295.0, "PBE0-D3(BJ)": 296.2, "r²SCAN-D4": 308.7, "ωB97M(2)": 357.7, "CCSD(T)": 334.4}, "agreement": "They agree on its sign, and span 63 kJ/mol, or 21% of ωB97M-V's.", "the_same_in_plane_waves": {"rev-vdW-DF2": 310.3, "r²SCAN+rVV10": 320.4, "optB88-vdW": 297.6, "RPBE": 223.1}, "spin–orbit_shift_within_those_kJ_per_mol (self-consistent two-component PBE0's)": -0.6, "PBE0-D3(BJ)_entropy_at_298_K_and_1_bar_J_per_mol_K": 200}, "ceiling_on_the_forward_rate_at_300_°C": {"log10_per_s_in_100_Pa_of_N2": {"ωB97M-V": -6.8, "PBE0-D3(BJ)": -7.0, "r²SCAN-D4": -8.1, "ωB97M(2)": -12.6, "CCSD(T)": -10.4}, "in_ωB97M-V": {"at_high_pressure": {"log10_per_s": -6.8, "Arrhenius_energy_kJ_per_mol": 290, "log10_of_the_prefactor_per_s": 19.6}, "log10_of_the_share_of_10_Pa_of_this_reactant_that_this_step_alone_would_split_at_equilibrium": -6.2}}}, {"reaction": "Ru(cymene)(tmm) → Ru(cymene) + tmm", "how": "a ligand leaves the metal", "products_less_the_molecule": {"enthalpy_at_298_K_kJ_per_mol": {"ωB97M-V": 485.8, "PBE0-D3(BJ)": 472.7, "r²SCAN-D4": 475.3, "ωB97M(2)": 560.3, "CCSD(T)": 537.0}, "agreement": "They agree on its sign, and span 88 kJ/mol, or 18% of ωB97M-V's.", "the_same_in_plane_waves": {"rev-vdW-DF2": 527.0, "r²SCAN+rVV10": 483.9, "optB88-vdW": 508.6, "RPBE": 435.6}, "spin–orbit_shift_within_those_kJ_per_mol (self-consistent two-component PBE0's)": -0.5, "PBE0-D3(BJ)_entropy_at_298_K_and_1_bar_J_per_mol_K": 219}, "ceiling_on_the_forward_rate_at_300_°C": {"log10_per_s_in_100_Pa_of_N2": {"ωB97M-V": -22.9, "PBE0-D3(BJ)": -21.7, "r²SCAN-D4": -22.0, "ωB97M(2)": -29.7, "CCSD(T)": -27.6}, "in_ωB97M-V": {"at_high_pressure": {"log10_per_s": -22.9, "Arrhenius_energy_kJ_per_mol": 486, "log10_of_the_prefactor_per_s": 21.4}, "log10_of_the_share_of_10_Pa_of_this_reactant_that_this_step_alone_would_split_at_equilibrium": -14.3}}}], "these_channels_together": {"conditions": "10 Pa of the vapour in 100 Pa of N2. In ωB97M-V at 300 °C the fastest is Ru(cymene)(tmm) → Ru(tmm) + cymene, which has only a ceiling. It's for single molecules, with no oligomer counted.", "fastest_of_them_at_300_°C": "the same in every method", "log10_of_the_ceiling_on_the_forward_rate_per_s": {"100 °C": {"ωB97M-V": -21.1, "PBE0-D3(BJ)": -21.3, "r²SCAN-D4": -23.0, "ωB97M(2)": -29.9, "CCSD(T)": -26.6}, "200 °C": {"ωB97M-V": -12.5, "PBE0-D3(BJ)": -12.6, "r²SCAN-D4": -14.0, "ωB97M(2)": -19.4, "CCSD(T)": -16.8}, "300 °C": {"ωB97M-V": -6.8, "PBE0-D3(BJ)": -7.0, "r²SCAN-D4": -8.1, "ωB97M(2)": -12.6, "CCSD(T)": -10.4}, "400 °C": {"ωB97M-V": -2.9, "PBE0-D3(BJ)": -3.0, "r²SCAN-D4": -4.0, "ωB97M(2)": -7.8, "CCSD(T)": -6.0}}, "spread_across_methods_in_powers_of_ten": {"100 °C": 8.8, "200 °C": 6.9, "300 °C": 5.7, "400 °C": 4.9}, "°C_at_which_the_ceiling_on_the_forward_rate_reaches_0.01_per_s": {"ωB97M-V": 430, "PBE0-D3(BJ)": 430, "r²SCAN-D4": 465, "ωB97M(2)": 585, "CCSD(T)": 525}, "°C_at_which_Ru(cymene)(tmm) → Ru(tmm) + cymene_alone_would_split_1%_of_10_Pa_of_its_reactant_at_equilibrium": {"ωB97M-V": 570, "PBE0-D3(BJ)": 570, "r²SCAN-D4": 610, "ωB97M(2)": 750, "CCSD(T)": 685}}, "species": [{"species": "Ru(cymene)(tmm)", "spin_in_ωB97M-V": "singlet", "spins_relaxed_in_DFT": ["singlet"], "in_PBE0-D3(BJ)": {"ligands": [{"ligand": "tmm", "count": 1, "distances_Å": {"Ru–C": [2.028, 2.174, 2.176, 2.177]}, "summed_bond_order": 2.14, "intrinsic_charge_e": -0.5}, {"ligand": "cymene", "count": 1, "distances_Å": {"Ru–C": [2.182, 2.184, 2.208, 2.213, 2.215, 2.224]}, "summed_bond_order": 1.88, "intrinsic_charge_e": -0.14}], "centre's_charge_e": {"intrinsic": 0.64, "Bader": 0.66}, "dipole_moment_D": 2.5, "highest_filled_level_eV": -5.63, "orbital_gap_eV": 5.38, "zero_point_energy_kJ_per_mol": 793.9, "entropy_at_298_K_J_per_mol_K": 516, "atoms_Å": "Ru 0.000 0.000 0.000; C -0.474 0.840 -1.952; H -0.097 1.843 -2.115; H -1.490 0.659 -2.284; C 0.451 -0.247 -1.962; C -0.112 -1.499 -1.573; H -1.119 -1.740 -1.895; H 0.550 -2.347 -1.442; C 1.706 0.045 -1.347; H 2.140 1.027 -1.495; H 2.414 -0.763 -1.204; C -2.595 1.947 0.859; H -3.344 1.394 0.293; H -3.081 2.375 1.740; H -2.236 2.769 0.239; C -1.467 1.057 1.267; C -1.662 -0.329 1.427; H -2.630 -0.762 1.217; C -0.566 -1.171 1.755; H -0.724 -2.241 1.781; C 0.722 -0.655 1.999; C 1.895 -1.512 2.396; H 2.786 -1.017 1.996; C 2.020 -1.553 3.917; H 2.093 -0.548 4.338; H 2.908 -2.113 4.220; H 1.147 -2.037 4.360; C 1.847 -2.916 1.814; H 1.034 -3.503 2.249; H 2.776 -3.446 2.029; H 1.706 -2.887 0.733; C 0.893 0.749 1.844; H 1.887 1.167 1.948; C -0.176 1.601 1.518; H -0.002 2.659 1.378"}}, {"species": "Ru(tmm)", "spin_in_ωB97M-V": "singlet", "spins_relaxed_in_DFT": ["singlet", "triplet"], "in_PBE0-D3(BJ)": {"ligands": [{"ligand": "tmm", "count": 1, "distances_Å": {"Ru–C": [1.952, 2.072, 2.072, 2.072]}, "summed_bond_order": 2.92, "intrinsic_charge_e": -0.32}], "centre's_charge_e": {"intrinsic": 0.33, "Bader": 0.4}, "atoms_Å": "Ru 0.000 0.000 0.000; C 1.459 1.300 -0.689; H 2.360 1.371 -0.086; H 1.107 2.250 -1.081; C 1.260 0.112 -1.487; C 1.585 -1.095 -0.763; H 2.490 -1.108 -0.161; H 1.333 -2.051 -1.213; C -0.062 0.061 -2.070; H -0.467 0.967 -2.510; H -0.371 -0.855 -2.566"}}, {"species": "cymene", "spin_in_ωB97M-V": "singlet", "in_PBE0-D3(BJ)": {"bond_lengths_Å": {"C–H": [1.08, 1.09], "C–C": [1.38, 1.39, 1.5, 1.51, 1.52]}, "atoms_Å": "C 0.000 0.000 0.000; H -0.393 -0.407 -0.935; H 0.988 0.411 -0.218; H -0.647 0.823 0.303; C 0.072 -1.054 1.062; C -0.671 -0.959 2.230; H -1.317 -0.101 2.382; C -0.602 -1.944 3.206; H -1.194 -1.843 4.110; C 0.213 -3.057 3.051; C 0.285 -4.122 4.116; H -0.391 -3.814 4.920; C -0.196 -5.472 3.594; H 0.452 -5.834 2.792; H -0.187 -6.220 4.391; H -1.210 -5.404 3.198; C 1.688 -4.233 4.704; H 2.407 -4.547 3.944; H 1.713 -4.971 5.509; H 2.025 -3.276 5.105; C 0.960 -3.151 1.878; H 1.609 -4.006 1.721; C 0.891 -2.171 0.905; H 1.485 -2.272 0.002"}}, {"species": "Ru(cymene)", "spin_in_ωB97M-V": "triplet", "spins_relaxed_in_DFT": ["singlet", "triplet", "quintet"], "other_low_spins'_electronic_energies_over_it_kJ_per_mol": {"broken-symmetry singlet": {"ωB97M-V": 29.9, "PBE0-D3(BJ)": 33.4, "r²SCAN-D4": 32.0, "ωB97M(2)": 28.4}}, "in_PBE0-D3(BJ)": {"ligands": [{"ligand": "cymene", "count": 1, "distances_Å": {"Ru–C": [2.215, 2.216, 2.223, 2.227, 2.233, 2.251]}, "summed_bond_order": 2.12, "intrinsic_charge_e": -0.38}], "centre's_charge_e": {"intrinsic": 0.38, "Bader": 0.33}, "atoms_Å": "Ru 0.000 0.000 0.000; C 0.426 1.560 -3.042; H -0.638 1.640 -3.268; H 0.759 2.511 -2.624; H 0.956 1.410 -3.988; C 0.695 0.430 -2.098; C -0.120 -0.733 -2.099; H -0.974 -0.784 -2.765; C 0.170 -1.827 -1.244; H -0.463 -2.706 -1.264; C 1.282 -1.794 -0.358; C 1.614 -3.002 0.480; H 0.702 -3.606 0.531; C 2.020 -2.657 1.906; H 2.169 -3.566 2.491; H 2.957 -2.096 1.931; H 1.254 -2.052 2.394; C 2.694 -3.837 -0.207; H 2.393 -4.116 -1.218; H 2.897 -4.751 0.356; H 3.626 -3.271 -0.280; C 2.095 -0.627 -0.355; H 2.950 -0.566 0.305; C 1.804 0.466 -1.212; H 2.439 1.345 -1.192"}}, {"species": "tmm", "spin_in_ωB97M-V": "triplet", "in_PBE0-D3(BJ)": {"bond_lengths_Å": {"C–H": [1.08], "C–C": [1.41]}, "atoms_Å": "C 0.000 0.000 0.000; H -0.085 -0.081 1.075; H 0.227 0.970 -0.422; C -0.180 -1.124 -0.826; C -0.065 -0.997 -2.222; H -0.200 -1.851 -2.871; H 0.161 -0.042 -2.676; C -0.475 -2.375 -0.256; H -0.617 -3.250 -0.876; H -0.568 -2.490 0.816"}}], "relaxed_again_in_plane_waves": {"method": "From the same search, relaxed in rev-vdW-DF2 with the spin held, and with vibrations by finite differences. Its entropy is harmonic, at 1 bar, with softer modes raised to 50 cm⁻¹.", "species": [{"species": "Ru(cymene)(tmm)", "in_rev-vdW-DF2": {"spin": "singlet", "entropy_at_298_K_J_per_mol_K": 529, "wavenumbers_cm⁻¹_(imaginary_as_negative)": "24 36 78 113 135 152 171 205 230 238 258 294 323 341 356 364 377 392 399 418 424 433 440 506 557 627 649 673 724 751 762 762 792 802 809 850 858 876 884 897 899 906 935 939 963 967 987 1010 1011 1018 1037 1075 1097 1128 1136 1189 1199 1261 1284 1306 1333 1334 1345 1359 1363 1369 1382 1427 1435 1438 1439 1447 1448 1450 1452 1454 1462 1475 1510 2911 2934 2939 2943 2999 3002 3005 3010 3021 3026 3028 3030 3032 3072 3092 3100 3103 3110 3113 3114"}}]}, "notes_on_the_results": {"doubts": ["ωB97M-V's energy of Ru(cymene)(tmm) → Ru(tmm) + cymene is 39 kJ/mol below CCSD(T)'s 341 (both electronic), so the main value is unsure.", "The energy of Ru(cymene)(tmm) → Ru(tmm) + cymene by ωB97M(2) lies 49 kJ/mol outside the other functionals' 302 to 315 (all electronic). Either side may be wrong.", "ωB97M-V's energy of Ru(cymene)(tmm) → Ru(cymene) + tmm is 51 kJ/mol below CCSD(T)'s 554 (both electronic), so the main value is unsure.", "The energy of Ru(cymene)(tmm) → Ru(cymene) + tmm by ωB97M(2) lies 75 kJ/mol outside the other functionals' 490 to 503 (all electronic). Either side may be wrong.", "In PBE0-D3(BJ), tmm has a rearranged form, with 1 C–C bond formed, that is about 99 kJ/mol lower. The values are for the intact form."]}, "run_times": ["search over shapes, conformers and spins, with the learned potential OrbMol-v2, 2 runs (25 to 35 atoms): 150 to 189 s each on 16 vCPUs (Intel Xeon).", "rev-vdW-DF2 relaxations and vibrations in plane waves, in the DFT code (35 atoms): 2,139 s on 16 vCPUs (AMD EPYC).", "single points in four functionals in plane waves, in the DFT code, 4 runs (24 to 35 atoms): 89 to 127 s each on 16 vCPUs (AMD EPYC).", "PBE0-D3(BJ) relaxations and vibrations, in the DFT code, 2 runs (25 to 35 atoms): 431 to 1,874 s each on 16 vCPUs (AMD EPYC).", "single points in four functionals, with PBE0's charges and bond orders, in the DFT code, 3 runs (25 to 35 atoms): 321 to 907 s each on 16 vCPUs (AMD EPYC).", "survey of the ways to fall apart, with the learned potential OrbMol-v2 (35 atoms): 83 s on 16 vCPUs (AMD EPYC).", "PBE0 single points without and with spin–orbit coupling, in the DFT code (35 atoms): 28 s on 16 vCPUs (AMD EPYC).", "CCSD(T) in a triple-zeta basis, and MP2 in a quadruple-zeta one, in the DFT code, 2 runs (25 to 35 atoms): 163 to 263 s each on one H200.", "search over shapes, conformers and spins, with the learned potential OrbMol-v2, 3 runs (10 to 24 atoms): 27 to 41 s each on 4 vCPUs (AMD EPYC, Intel Xeon).", "PBE0-D3(BJ) relaxations and vibrations, in the DFT code, 2 runs (10 to 11 atoms): 24 to 322 s each on 4 vCPUs (AMD EPYC).", "single points in four functionals, with PBE0's charges and bond orders, in the DFT code, 2 runs (10 to 11 atoms): 19 to 514 s each on 4 vCPUs (AMD EPYC).", "PBE0 single points without and with spin–orbit coupling, in the DFT code, 2 runs (10 to 11 atoms): 8 to 18 s each on 4 vCPUs (AMD EPYC).", "CCSD(T) in a triple-zeta basis, and MP2 in a quadruple-zeta one, in the DFT code (11 atoms): 39 s on 16 vCPUs (AMD EPYC).", "single points in four functionals in plane waves, in the DFT code, 2 runs (10 to 11 atoms): 108 to 160 s each on 8 vCPUs (AMD EPYC).", "PBE0-D3(BJ) relaxations and vibrations, in the DFT code (24 atoms): 60 s on 8 vCPUs (AMD EPYC).", "single points in four functionals, with PBE0's charges and bond orders, in the DFT code (24 atoms): 72 s on 8 vCPUs (AMD EPYC).", "PBE0 single points without and with spin–orbit coupling, in the DFT code, 2 runs (24 to 25 atoms): 9 to 261 s each on 8 vCPUs (AMD EPYC).", "CCSD(T) in a triple-zeta basis, and MP2 in a quadruple-zeta one, in the DFT code (24 atoms): 316 s on 32 vCPUs (AMD EPYC).", "single points in four functionals in plane waves, in the DFT code, in which at least one calculation stopped for want of memory (24 atoms): 60 s on 8 vCPUs (AMD EPYC).", "CCSD(T) in a triple-zeta basis, and MP2 in a quadruple-zeta one, in the DFT code (10 atoms): 41 s on 8 vCPUs (AMD EPYC)."]}